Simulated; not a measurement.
{"series": "Ions by the loss of F from HfH₃₋ₙFₙ, in the gas", "what_changes": "the number of H ligands that F replaces, n", "about": "These values are gathered from the members' own records, and the series may have further members that aren't given here. A pair of members is compared in the methods that have both. The methods disagree on it if two put it in opposite orders, each by more than any stated margin, and it's otherwise too close to tell if one is within that margin. Signs are counted likewise. A percentage is null where the mean size is within the margin. Agreement between methods doesn't show that they're right.", "quantities": [{"quantity": "the threshold at 0 K of dissociative attachment, with the electron on what is lost, in eV", "methods_and_checks": ["A threshold is the least energy that an electron has to bring for the parts at rest, with no barrier or resonance calculated, and a negative one means that the step gives out energy. Single points in PySCF, in a triple-zeta basis with diffuse functions (quadruple zeta for CCSD(T)), on ωB97X-D3(BJ) structures, with a shared spin–orbit shift and, unless the value is vertical, zero-point energy. A member may never have been made. Each ion has the lowest form that any start reached. Other isomers weren't searched for, and may lie lower. Thresholds of attachment aren't checked against measurements."], "members": [{"member": "e⁻ + HfH2F → HfH2 + F⁻", "note": "HfH2F keeps 1 imaginary mode, of up to 115i cm⁻¹, which pushing the atoms that way didn't remove. In ωB97M-V, HfH2 is a mixture of spins (⟨S²⟩ is 0.32, against 0.00 for a pure singlet), and no energy is corrected for that.", "ωB97M-V": 3.69, "PBE0-D3(BJ)": 3.77, "r²SCAN-D4": 3.9, "B2GP-PLYP-D3(BJ)": 3.8, "CCSD(T)": 3.71}, {"member": "e⁻ + HfHF2 → HfHF + F⁻", "note": "In ωB97M-V, HfHF is a mixture of spins (⟨S²⟩ is 0.15, against 0.00 for a pure singlet), and no energy is corrected for that.", "ωB97M-V": 3.62, "PBE0-D3(BJ)": 3.75, "r²SCAN-D4": 3.89, "B2GP-PLYP-D3(BJ)": 3.75, "CCSD(T)": 3.62}, {"member": "e⁻ + HfF3 → HfF2 + F⁻", "ωB97M-V": 3.24, "PBE0-D3(BJ)": 3.53, "r²SCAN-D4": 3.67, "B2GP-PLYP-D3(BJ)": 3.34, "CCSD(T)": 3.2}], "agreement": {"margin": 0.05, "all methods": {"on_each_member's_sign": {"agree": 3, "disagree": 0}, "on_each_pair's_order": {"agree": 2, "disagree": 0, "too_close_to_tell": 1}}, "PBE0-D3(BJ) against ωB97M-V": {"on_each_member's_sign": {"agree": 3, "disagree": 0}, "on_each_pair's_order": {"agree": 2, "disagree": 0, "too_close_to_tell": 1}, "mean_difference": 0.167, "mean_absolute_difference_as_percent_of_the_mean_size": 4.7, "mean_absolute_difference_in_changes_between_members_as_percent_of_their_mean_size": 46.7}, "r²SCAN-D4 against ωB97M-V": {"on_each_member's_sign": {"agree": 3, "disagree": 0}, "on_each_pair's_order": {"agree": 2, "disagree": 0, "too_close_to_tell": 1}, "mean_difference": 0.303, "mean_absolute_difference_as_percent_of_the_mean_size": 8.6, "mean_absolute_difference_in_changes_between_members_as_percent_of_their_mean_size": 48.9}, "B2GP-PLYP-D3(BJ) against ωB97M-V": {"on_each_member's_sign": {"agree": 3, "disagree": 0}, "on_each_pair's_order": {"agree": 2, "disagree": 0, "too_close_to_tell": 1}, "mean_difference": 0.113, "mean_absolute_difference_as_percent_of_the_mean_size": 3.2, "mean_absolute_difference_in_changes_between_members_as_percent_of_their_mean_size": 6.7}, "CCSD(T) against ωB97M-V": {"on_each_member's_sign": {"agree": 3, "disagree": 0}, "on_each_pair's_order": {"agree": 3, "disagree": 0}, "mean_difference": -0.00667, "mean_absolute_difference_as_percent_of_the_mean_size": 0.6, "mean_absolute_difference_in_changes_between_members_as_percent_of_their_mean_size": 13.3}}}, {"quantity": "the threshold at 0 K of dissociative ionisation, in eV", "methods_and_checks": ["A threshold is the least energy that an electron has to bring for the parts at rest, with no barrier or resonance calculated, and a negative one means that the step gives out energy. Single points in PySCF, in a triple-zeta basis with diffuse functions (quadruple zeta for CCSD(T)), on ωB97X-D3(BJ) structures, with a shared spin–orbit shift and, unless the value is vertical, zero-point energy. A member may never have been made. Each ion has the lowest form that any start reached. Other isomers weren't searched for, and may lie lower. The check that follows covers only the members that are marked as within it. On 16 measured thresholds of dissociative ionisation (of halomethanes, three hydrides and three carbonyls), ωB97M-V is off by a mean of 0.25 eV (2.1%), which passes the limit of 3% that was set beforehand, as do its trends."], "members": [{"member": "e⁻ + HfH2F → HfH2⁺ + F + 2 e⁻", "note": "HfH2F keeps 1 imaginary mode, of up to 115i cm⁻¹, which pushing the atoms that way didn't remove.", "ωB97M-V": 14.1, "PBE0-D3(BJ)": 14.02, "r²SCAN-D4": 14.26, "B2GP-PLYP-D3(BJ)": 14.11, "CCSD(T)": 14.13}, {"member": "e⁻ + HfHF2 → HfHF⁺ + F + 2 e⁻", "ωB97M-V": 14.17, "PBE0-D3(BJ)": 14.09, "r²SCAN-D4": 14.28, "B2GP-PLYP-D3(BJ)": 14.19, "CCSD(T)": 14.22}, {"member": "e⁻ + HfF3 → HfF2⁺ + F + 2 e⁻", "ωB97M-V": 14.35, "PBE0-D3(BJ)": 14.27, "r²SCAN-D4": 14.44, "B2GP-PLYP-D3(BJ)": 14.38, "CCSD(T)": 14.41}], "agreement": {"margin": 0.05, "all methods": {"on_each_member's_sign": {"agree": 3, "disagree": 0}, "on_each_pair's_order": {"agree": 2, "disagree": 0, "too_close_to_tell": 1}}, "PBE0-D3(BJ) against ωB97M-V": {"on_each_member's_sign": {"agree": 3, "disagree": 0}, "on_each_pair's_order": {"agree": 3, "disagree": 0}, "mean_difference": -0.08, "mean_absolute_difference_as_percent_of_the_mean_size": 0.6, "mean_absolute_difference_in_changes_between_members_as_percent_of_their_mean_size": 0.0}, "r²SCAN-D4 against ωB97M-V": {"on_each_member's_sign": {"agree": 3, "disagree": 0}, "on_each_pair's_order": {"agree": 2, "disagree": 0, "too_close_to_tell": 1}, "mean_difference": 0.12, "mean_absolute_difference_as_percent_of_the_mean_size": 0.8, "mean_absolute_difference_in_changes_between_members_as_percent_of_their_mean_size": 28.0}, "B2GP-PLYP-D3(BJ) against ωB97M-V": {"on_each_member's_sign": {"agree": 3, "disagree": 0}, "on_each_pair's_order": {"agree": 3, "disagree": 0}, "mean_difference": 0.02, "mean_absolute_difference_as_percent_of_the_mean_size": 0.1, "mean_absolute_difference_in_changes_between_members_as_percent_of_their_mean_size": 8.0}, "CCSD(T) against ωB97M-V": {"on_each_member's_sign": {"agree": 3, "disagree": 0}, "on_each_pair's_order": {"agree": 3, "disagree": 0}, "mean_difference": 0.0467, "mean_absolute_difference_as_percent_of_the_mean_size": 0.3, "mean_absolute_difference_in_changes_between_members_as_percent_of_their_mean_size": 12.0}}}, {"quantity": "the threshold at 0 K of dissociative attachment, with the electron on what remains, in eV", "methods_and_checks": ["A threshold is the least energy that an electron has to bring for the parts at rest, with no barrier or resonance calculated, and a negative one means that the step gives out energy. Single points in PySCF, in a triple-zeta basis with diffuse functions (quadruple zeta for CCSD(T)), on ωB97X-D3(BJ) structures, with a shared spin–orbit shift and, unless the value is vertical, zero-point energy. A member may never have been made. Each ion has the lowest form that any start reached. Other isomers weren't searched for, and may lie lower. Thresholds of attachment aren't checked against measurements."], "members": [{"member": "e⁻ + HfH2F → HfH2⁻ + F", "note": "HfH2F keeps 1 imaginary mode, of up to 115i cm⁻¹, which pushing the atoms that way didn't remove. In the reference determinant of B2GP-PLYP-D3(BJ), HfH2⁻ is a mixture of spins (⟨S²⟩ is 1.10, against 0.75 for a pure doublet), which makes B2GP-PLYP-D3(BJ) less sure.", "ωB97M-V": 6.49, "PBE0-D3(BJ)": 6.41, "r²SCAN-D4": 6.56, "B2GP-PLYP-D3(BJ)": 6.64, "CCSD(T)": 6.38}, {"member": "e⁻ + HfHF2 → HfHF⁻ + F", "ωB97M-V": 6.3, "PBE0-D3(BJ)": 6.26, "r²SCAN-D4": 6.47, "B2GP-PLYP-D3(BJ)": 6.42, "CCSD(T)": 6.23}, {"member": "e⁻ + HfF3 → HfF2⁻ + F", "ωB97M-V": 5.78, "PBE0-D3(BJ)": 5.84, "r²SCAN-D4": 6.1, "B2GP-PLYP-D3(BJ)": 5.86, "CCSD(T)": 5.78}], "agreement": {"margin": 0.05, "all methods": {"on_each_member's_sign": {"agree": 3, "disagree": 0}, "on_each_pair's_order": {"agree": 3, "disagree": 0}}, "PBE0-D3(BJ) against ωB97M-V": {"on_each_member's_sign": {"agree": 3, "disagree": 0}, "on_each_pair's_order": {"agree": 3, "disagree": 0}, "mean_difference": -0.02, "mean_absolute_difference_as_percent_of_the_mean_size": 1.0, "mean_absolute_difference_in_changes_between_members_as_percent_of_their_mean_size": 19.7}, "r²SCAN-D4 against ωB97M-V": {"on_each_member's_sign": {"agree": 3, "disagree": 0}, "on_each_pair's_order": {"agree": 3, "disagree": 0}, "mean_difference": 0.187, "mean_absolute_difference_as_percent_of_the_mean_size": 3.0, "mean_absolute_difference_in_changes_between_members_as_percent_of_their_mean_size": 35.2}, "B2GP-PLYP-D3(BJ) against ωB97M-V": {"on_each_member's_sign": {"agree": 3, "disagree": 0}, "on_each_pair's_order": {"agree": 3, "disagree": 0}, "mean_difference": 0.117, "mean_absolute_difference_as_percent_of_the_mean_size": 1.9, "mean_absolute_difference_in_changes_between_members_as_percent_of_their_mean_size": 9.9}, "CCSD(T) against ωB97M-V": {"on_each_member's_sign": {"agree": 3, "disagree": 0}, "on_each_pair's_order": {"agree": 3, "disagree": 0}, "mean_difference": -0.06, "mean_absolute_difference_as_percent_of_the_mean_size": 1.0, "mean_absolute_difference_in_changes_between_members_as_percent_of_their_mean_size": 15.5}}}]}